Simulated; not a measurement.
{"formula": "WTeSe", "space_group": "C2/m", "property": "Bader charges", "method": {"name": "r²SCAN+rVV10, with Bader's analysis of the density", "program": "our DFT code", "known_error": "In our tests on over 100 crystals, our DFT code's and VASP's mean charges of an element differed by 0.01 e in the median, and by about 0.3 e at most, in perchlorates, where our DFT code's match a calculation with all the electrons."}, "notes": ["A Bader charge is not an oxidation state: in a salt it's usually smaller, and in an alloy it also counts how the atoms share the space.", "Our own script averages the atoms' charges, and gives any maximum of the density on a bond between two like atoms of a non-metal or metalloid to those atoms.", "Electrons between the atoms, as in an electride, count as an atom's unless the density has a maximum there.", "The values leave out spin–orbit coupling."], "caution": "The crystal's structure or ground state is in some doubt; see the notes after the results.", "values": {"mean_charges_e": {"W": 0.92, "Te": -0.33, "Se": -0.59}, "mean_basin_volumes_Å3": {"W": 14.9, "Te": 31.1, "Se": 25.8}}, "structure": {"cell": {"a": 15.1, "b": 3.351, "c": 6.243, "beta": 114.61}, "sites": [["W", "4i", 0.2428, 0, 0.316], ["Te", "4i", 0.1385, 0, 0.8187], ["Se", "4i", 0.386, 0, 0.7168]], "relaxed_in": "r²SCAN+rVV10", "starting_structure": "a calculated one from the Alexandria database"}, "ground_state": {"method": "r²SCAN+rVV10", "program": "our DFT code", "energy_above_hull_meV_per_atom": 16, "magnetic_order": "none"}, "notes_on_the_results": {"notes": ["The remaining notes are on the crystal's structure and ground state.", "Learned potentials relaxed some other structures of this formula and put them higher, and DFT didn't calculate them, so one may still be lower."]}, "run_times": {"this_property": ["Our DFT code, r²SCAN+rVV10 single point with Bader charges (6 atoms, 648 k-points): 11 s on 16 vCPUs (AMD EPYC)."]}}